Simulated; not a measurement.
{"formula": "C4H4F3LiO6S", "space_group": "P2_1/c", "property": "orbital make-up of the electronic states", "method": {"name": "r²SCAN+rVV10, with Löwdin's projections of the states", "program": "our DFT code", "known_error": "In our tests on 61 crystals, our DFT code and VASP agreed within 0.05 eV on a centre and 1 point on a share nine times in ten, but another choice of orbitals often changes a share by 10 to 60% of itself, and typically moves a centre by 0.1 eV, or by 0.3 for an early metal's d and 0.7 for a metal's p."}, "notes": ["Our DFT code projects the states on free atoms' orbitals, made orthogonal by Löwdin's method, and our own script averages over energy, so counts and shares are approximate.", "A shell's centre is the mean energy of the middle 80% of its filled states, over all its element's atoms, and its marks are the means around their 10% and 90% points. Its count includes its share of the bonds, so a formally empty shell has one too.", "What a shell has below the lowest energy that is counted, as in the 2s bands of N, O and F, is left out, so its count can be short.", "Energies are from the valence-band top, and states are counted down to −12 eV. A shell may have gaps between its marks, so its centre is a mean and needn't be a level. Weight in a distant band can pull a mark far out, and the centre too.", "The shares of the highest filled and the lowest empty state are means over any states that are degenerate with them. Those within 0.3 eV can differ, since a flatter band nearby can outweigh that state.", "The rest of the states lies in shells that aren't named, such as most elements' outer s, or in no orbital, as between the atoms. Most metals' empty p shells aren't projected on, so their neighbours' counts and shares take in part of that weight.", "The remaining notes are on the crystal's structure and ground state.", "The gap in r²SCAN+rVV10 is typically 20 to 30% too narrow, by our tests."], "values": {"filled_shells": {"H 1s": {"electrons_per_atom": 0.7, "centre_eV": -4.19, "lower_mark_eV": -8.7, "upper_mark_eV": -0.4}, "C 2p": {"electrons_per_atom": 2.2, "centre_eV": -5.18, "lower_mark_eV": -9.2, "upper_mark_eV": -1.5}, "O 2p": {"electrons_per_atom": 4.7, "centre_eV": -2.89, "lower_mark_eV": -7.1, "upper_mark_eV": -0.5}, "S 3p": {"electrons_per_atom": 1.4, "centre_eV": -5.61, "lower_mark_eV": -8.7, "upper_mark_eV": -3.8}, "F 2p": {"electrons_per_atom": 5.1, "centre_eV": -5.06, "lower_mark_eV": -8.6, "upper_mark_eV": -3.0}}, "shares_within_0.3_eV_of_the_valence_band_top_percent": {"O 2p": 83, "H 1s": 8, "C 2p": 8, "the rest": 1}, "shares_within_0.3_eV_of_the_conduction_band_bottom_percent": {"C 2p": 49, "O 2p": 34, "H 1s": 3, "S 3p": 1, "the rest": 12}, "shares_of_the_highest_filled_state_percent": {"O 2p": 69, "H 1s": 15, "C 2p": 15, "the rest": 1}, "shares_of_the_lowest_empty_state_percent": {"C 2p": 35, "O 2p": 20, "H 1s": 12, "S 3p": 1, "the rest": 32}}, "structure": {"cell": {"a": 5.084, "b": 10.403, "c": 16.215, "beta": 108.21}, "sites": [["Li", "4e", 0.1205, 0.0913, 0.4053], ["H", "4e", 0.2639, -0.0031, 0.7435], ["H", "4e", 0.2527, 0.6464, 0.7682], ["H", "4e", 0.4292, 0.1245, 0.6459], ["H", "4e", 0.4312, 0.5318, 0.6696], ["C", "4e", 0.1808, 0.6658, 0.4596], ["C", "4e", 0.2916, 0.2175, 0.2785], ["C", "4e", 0.4086, 0.0719, 0.7753], ["C", "4e", 0.4771, 0.6493, 0.7861], ["O", "4e", 0.0917, 0.5913, 0.926], ["O", "4e", 0.2073, 0.662, 0.0777], ["O", "4e", 0.1928, 0.1198, 0.2976], ["O", "4e", 0.2564, 0.1667, 0.8081], ["O", "4e", 0.4367, 0.1576, 0.4941], ["O", "4e", 0.4426, 0.2195, 0.2254], ["S", "4e", 0.2706, 0.668, 0.9963], ["F", "4e", 0.0864, 0.144, 0.0521], ["F", "4e", 0.232, 0.6446, 0.3848], ["F", "4e", 0.3311, 0.5845, 0.5192]], "relaxed_in": "r²SCAN+rVV10", "starting_structure": "a measured one from the Crystallography Open Database"}, "ground_state": {"method": "r²SCAN+rVV10", "program": "our DFT code", "energy_above_hull_meV_per_atom": 248, "magnetic_order": "none"}, "run_times": {"this_property": ["Our DFT code, r²SCAN+rVV10 single point with density of states (76 atoms, 45 k-points, 264-point k-mesh for the density of states): 3.3 min on 16 vCPUs (AMD EPYC)."]}}